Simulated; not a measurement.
{"formula": "Rb2BrClF8", "space_group": "Immm", "property": "orbital make-up of the electronic states", "method": {"name": "r²SCAN, with Löwdin's projections of the states", "program": "our DFT code", "known_error": "In our tests on 61 crystals, our DFT code and VASP agreed within 0.05 eV on a centre and 1 point on a share nine times in ten, but another choice of orbitals often changes a share by 10 to 60% of itself, and typically moves a centre by 0.1 eV, or by 0.3 for an early metal's d and 0.7 for a metal's p."}, "notes": ["Our DFT code projects the states on free atoms' orbitals, made orthogonal by Löwdin's method, and our own script averages over energy, so counts and shares are approximate.", "A shell's centre is the mean energy of the middle 80% of its filled states, over all its element's atoms, and its marks are the means around their 10% and 90% points. Its count includes its share of the bonds, so a formally empty shell has one too.", "What a shell has below the lowest energy that is counted, as in the 2s bands of N, O and F, is left out, so its count can be short.", "Energies are from the valence-band top, and states are counted down to −12 eV, or −17 for Rb 4p. A shell may have gaps between its marks, so its centre is a mean and needn't be a level. Weight in a distant band can pull a mark far out, and the centre too.", "The shares of the highest filled and the lowest empty state are means over any states that are degenerate with them. Those within 0.3 eV can differ, since a flatter band nearby can outweigh that state.", "The rest of the states lies in shells that aren't named, such as most elements' outer s, or in no orbital, as between the atoms. Most metals' empty p shells aren't projected on, so their neighbours' counts and shares take in part of that weight.", "These states are calculated without spin–orbit coupling, which would split Br 4p and Rb 4p.", "The remaining notes are on the crystal's structure and ground state.", "The gap of a halide in r²SCAN is typically 25 to 35% too narrow, by our tests."], "values": {"filled_shells": {"Rb 4p": {"electrons_per_atom": 6.0, "centre_eV": -8.21, "lower_mark_eV": -8.3, "upper_mark_eV": -7.8}, "Br 4p": {"electrons_per_atom": 3.3, "centre_eV": -3.93, "lower_mark_eV": -6.5, "upper_mark_eV": -0.1}, "Cl 3p": {"electrons_per_atom": 3.5, "centre_eV": -4.92, "lower_mark_eV": -7.3, "upper_mark_eV": -0.6}, "F 2p": {"electrons_per_atom": 5.5, "centre_eV": -3.0, "lower_mark_eV": -5.9, "upper_mark_eV": -1.5}}, "shares_within_0.3_eV_of_the_valence_band_top_percent": {"Br 4p": 51, "F 2p": 44, "Cl 3p": 4, "the rest": 1}, "shares_within_0.3_eV_of_the_conduction_band_bottom_percent": {"Cl 3p": 51, "F 2p": 40, "Br 4p": 2, "the rest": 7}, "shares_of_the_highest_filled_state_percent": {"F 2p": 44, "Br 4p": 43, "Cl 3p": 12, "the rest": 1}, "shares_of_the_lowest_empty_state_percent": {"Cl 3p": 38, "F 2p": 36, "Br 4p": 11, "the rest": 15}}, "structure": {"cell": {"a": 5.308, "b": 6.594, "c": 11.707}, "sites": [["Rb", "4i", 0, 0, 0.2857], ["Br", "2b", 0, 0.5, 0.5], ["Cl", "2d", 0.5, 0, 0.5], ["F", "4h", 0, 0.2117, 0.5], ["F", "4j", 0.5, 0, 0.1643], ["F", "8l", 0, 0.3073, 0.1111]], "relaxed_in": "r²SCAN", "starting_structure": "a calculated one, made by putting other elements into a structure from the Materials Project or the Crystallography Open Database and relaxing it with the learned potential PET-OMat"}, "ground_state": {"method": "r²SCAN", "program": "our DFT code", "energy_above_hull_meV_per_atom": 22, "magnetic_order": "none"}, "notes_on_the_results": {"notes": ["The highest energy at which Rb 4p holds most of the states is −8.02 eV, and the next band begins 0.80 eV above that."]}, "run_times": {"this_property": ["Our DFT code, r²SCAN single point with density of states (12 atoms, 5×5×5 k-mesh, 12×12×12 k-mesh for the density of states): 24 s on 16 vCPUs (Intel Xeon)."]}}